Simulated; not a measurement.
{"formula": "C12H18O2", "space_group": "P-1", "property": "effective masses", "method": {"name": "r²SCAN+rVV10 without spin–orbit coupling or phonons, as the bare bands' conductivity masses, averaged over each edge's carriers at 300 K", "program": "The DFT code and BoltzTraP2 26.3.1"}, "notes": ["A carrier's mass is the harmonic mean over directions.", "The distance to the next band is the least at one k-point, among the states within 0.1 eV of the edge.", "Values are capped at 50 mₑ. A heavier mass is only rough, and the interpolation's noise can make it far too light.", "Coordinates of k are in the reciprocal axes of the conventional cell.", "The remaining notes are on the crystal's structure and ground state.", "In a crystal of molecules, the gap in r²SCAN+rVV10 was typically 35 to 45% narrower than by G₀W₀ in our tests."], "values": {"electron_mass_mₑ": 5.3, "electron_masses_by_direction_mₑ": {"at 4° from b": 2.1, "at 14° from the normal to the bc plane": 14, "at 14° from the normal to the ab plane": 36}, "electron_density_of_states_mass_mₑ": 8.1, "effective_density_of_conduction_states_at_300_K_per_cm3": 5.8e+20, "conduction_bottom_at": "near k = (0.25, 0.57, 0.67)", "distance_to_the_next_conduction_band_eV": 0.0, "hole_mass_mₑ": 9.4, "hole_masses_by_direction_mₑ": {"at 6° from a": 4.1, "at 3° from c": 18, "at 3° from the normal to the ac plane": "over 50"}, "hole_density_of_states_mass_mₑ": 11, "effective_density_of_valence_states_at_300_K_per_cm3": 9.1e+20, "valence_top_at": "zone-boundary point k = (0.5, 0.5, 0)", "distance_to_the_next_valence_band_eV": 0.0}, "structure": {"cell": {"a": 5.174, "b": 6.409, "c": 15.589, "alpha": 80.94, "beta": 86.18, "gamma": 71.06}, "sites": [["C", "2i", 0.0047, 0.0658, 0.3611], ["C", "2i", 0.01, 0.8951, 0.2225], ["C", "2i", 0.0464, 0.6872, 0.6805], ["C", "2i", 0.0585, 0.6238, 0.849], ["C", "2i", 0.1465, 0.8782, 0.3071], ["C", "2i", 0.152, 0.9638, 0.141], ["C", "2i", 0.2104, 0.6255, 0.763], ["C", "2i", 0.2063, 0.1857, 0.141], ["C", "2i", 0.2115, 0.5649, 0.6074], ["C", "2i", 0.2747, 0.9323, 0.5996], ["C", "2i", 0.3532, 0.243, 0.0571], ["C", "2i", 0.3873, 0.7084, 0.564], ["H", "2i", -0.0085, 0.5322, 0.1431], ["H", "2i", 0.0297, -0.0273, 0.0851], ["H", "2i", 0.0681, 0.5563, 0.5606], ["H", "2i", 0.147, 0.3466, 0.3048], ["H", "2i", 0.1425, 0.0419, 0.4149], ["H", "2i", 0.146, 0.7203, 0.3458], ["H", "2i", 0.2017, 0.6072, 0.9], ["H", "2i", 0.233, 0.2545, 0.0004], ["H", "2i", 0.2575, 0.0773, 0.5501], ["H", "2i", 0.3495, 0.8325, 0.1371], ["H", "2i", 0.3409, 0.1673, 0.1947], ["H", "2i", 0.3318, 0.3946, 0.632], ["H", "2i", 0.3588, 0.8704, 0.2937], ["H", "2i", 0.3728, 0.7311, 0.4933], ["H", "2i", 0.406, 0.9397, 0.6503], ["H", "2i", 0.3855, 0.4036, 0.0561], ["H", "2i", 0.3971, 0.3726, 0.4207], ["H", "2i", 0.4486, 0.8838, 0.9488], ["O", "2i", 0.2043, 0.1454, 0.7793], ["O", "2i", 0.4598, 0.568, 0.7605]], "relaxed_in": "r²SCAN+rVV10", "starting_structure": "a measured one from the Crystallography Open Database"}, "ground_state": {"method": "r²SCAN+rVV10", "program": "dft", "energy_above_hull_meV_per_atom": 116, "magnetic_order": "none"}, "notes_on_the_results": {"notes": ["Holes, whose edge lies at the zone-boundary point k = (0.5, 0.5, 0): 4.07 mₑ at 6° from a, 18.1 at 3° from c and 59 at 3° from the normal to the ac plane, with a harmonic mean of 9.43. Their density-of-states mass, with all bands and valleys, is 11.0 mₑ. At the edge's own wavevector, the next band lies 0.05 eV lower. Among the states within 0.1 eV of the edge, that vertical distance falls to zero.", "The remaining notes are on the crystal's structure and ground state.", "Its volume ends 10% smaller than in the measured structure from which it began. The calculation leaves out thermal and zero-point expansion."], "on_the_method": {"known_error": "We have no test on crystals of molecules or on bands as narrow as its electrons' and holes', whose masses depend strongly on the functional, and whose real carriers often hop as small polarons."}}, "run_times": {"this_property": ["r²SCAN+rVV10 single point with band energies, 5 runs (64 atoms, 24 k-points): from 8 s (bands at 1 k-point) to 35 s (bands at 320 k-points) on 16 vCPUs (AMD EPYC), summing to 1.8 min.", "BoltzTraP2, band interpolation and Boltzmann transport (64 atoms, 6 bands, 316 irreducible k-points): 4 s on 4 vCPUs (AMD EPYC).", "Together these used 29 vCPU-minutes."]}}